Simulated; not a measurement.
{"formula": "Sr3GeI8", "space_group": "C222", "property": "electric field gradients and quadrupole couplings", "method": {"name": "r²SCAN+rVV10", "program": "dft", "known_error": "In our tests on 74 crystals, 83 quadrupole couplings of various elements lay typically 10% from the measured ones, and within 25% four times in five, though small ones can be far off."}, "notes": ["The gradients are for atoms at rest. Vzz is the tensor's principal value of largest size. A coupling is the size of eQVzz/h, for the isotope's tabulated quadrupole moment Q (Stone, IAEA, INDC(NDS)-0833, 2021). A site's number counts its element's sites in the structure's order.", "Spin–orbit coupling is left out, which can move the gradients at and beside I. In our tests it moved some heavy elements' by next to nothing, and Bi's in Bi₂Se₃ by over half.", "The remaining notes are on the crystal's structure and ground state.", "The gap of a halide in r²SCAN+rVV10 is typically 25 to 35% too narrow, by our tests.", "With spin–orbit coupling a gap in r²SCAN+rVV10 is usually too narrow, so it needn't be nearer the real one than the gap without."], "structure": {"cell": {"a": 9.111, "b": 12.849, "c": 9.162}, "sites": [["Sr", "2a", 0, 0, 0], ["Sr", "4k", 0.25, 0.25, 0.7467], ["Ge", "2d", 0, 0, 0.5], ["I", "4g", 0, 0.2547, 0], ["I", "4h", 0, 0.235, 0.5], ["I", "8l", 0.2394, -0.0032, 0.7324]], "relaxed_in": "r²SCAN+rVV10", "starting_structure": "a calculated one from the Alexandria database"}, "values": {"sites": {"Sr1": {"Vzz_1e21_V_per_m2": 1.45, "asymmetry": 0.66, "isotope": "87Sr", "quadrupole_coupling_size_MHz": 10.7, "highest_NQR_line_MHz": 1.72}, "Sr2": {"Vzz_1e21_V_per_m2": -1.22, "asymmetry": 0.21, "isotope": "87Sr", "quadrupole_coupling_size_MHz": 9.03, "highest_NQR_line_MHz": 1.5}, "Ge": {"Vzz_1e21_V_per_m2": -0.76, "asymmetry": 0.53, "isotope": "73Ge", "quadrupole_coupling_size_MHz": 3.61, "highest_NQR_line_MHz": 0.588}, "I1": {"Vzz_1e21_V_per_m2": -15.8, "asymmetry": 0.63, "Vzz_axis": "at 89° to its shortest bond (to Sr)", "isotope": "127I", "quadrupole_coupling_size_MHz": 263, "highest_NQR_line_MHz": 73.9}, "I2": {"Vzz_1e21_V_per_m2": -24.0, "asymmetry": 0.7, "Vzz_axis": "at 90° to its shortest bond (to Ge)", "isotope": "127I", "quadrupole_coupling_size_MHz": 399, "highest_NQR_line_MHz": 111}, "I3": {"Vzz_1e21_V_per_m2": 18.2, "asymmetry": 0.15, "Vzz_axis": "towards a neighbouring Ge", "isotope": "127I", "quadrupole_coupling_size_MHz": 302, "highest_NQR_line_MHz": 90.2}}}, "ground_state": {"method": "r²SCAN+rVV10", "program": "dft", "energy_above_hull_meV_per_atom": 47, "magnetic_order": "none"}, "notes_on_the_results": {"notes": ["By Löwdin's projections, I1's p orbital along the axis of Vzz holds 1.86 electrons, and the two across it 1.76 each on average; I2's p orbital along the axis of Vzz holds 1.88 electrons, and the two across it 1.71 each on average; I3's p orbital along the axis of Vzz holds 1.66 electrons, and the two across it 1.81 each on average. These counts move charge from anions to cations, so they compare only between sites with like neighbours, and to about 0.03 electron. In our tests an imbalance of under 0.2 electron followed the gradient poorly."]}, "run_times": {"this_property": ["r²SCAN+rVV10 single point with electric field gradients (12 atoms, 72 k-points): 77 s on 4 vCPUs (Intel Xeon).", "r²SCAN+rVV10 single point (12 atoms, 72 k-points): 1.7 min on 4 vCPUs (Intel Xeon).", "Together these used 12 vCPU-minutes."]}}